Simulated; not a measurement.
{"formula": "ZrTi2O6", "space_group": "Cm", "property": "orbital make-up of the electronic states", "method": {"name": "r²SCAN, with Löwdin's projections of the states", "program": "our DFT code", "known_error": "In our tests on 61 crystals, our DFT code and VASP agreed within 0.05 eV on a centre and 1 point on a share nine times in ten, but another choice of orbitals often changes a share by 10 to 60% of itself, and typically moves a centre by 0.1 eV, or by 0.3 for an early metal's d and 0.7 for a metal's p."}, "notes": ["Our DFT code projects the states on free atoms' orbitals, made orthogonal by Löwdin's method, and our own script averages over energy, so counts and shares are approximate.", "A shell's centre is the mean energy of the middle 80% of its filled states, over all its element's atoms, and its marks are the means around their 10% and 90% points. Its count includes its share of the bonds, so a formally empty shell has one too.", "What a shell has below the lowest energy that is counted, as in the 2s bands of N, O and F, is left out, so its count can be short.", "Energies are from the valence-band top, and states are counted down to −12 eV. A shell may have gaps between its marks, so its centre is a mean and needn't be a level. Weight in a distant band can pull a mark far out, and the centre too.", "The shares of the highest filled and the lowest empty state are means over any states that are degenerate with them. Those within 0.3 eV can differ, since a flatter band nearby can outweigh that state.", "The rest of the states lies in shells that aren't named, such as most elements' outer s, or in no orbital, as between the atoms. Most metals' empty p shells aren't projected on, so their neighbours' counts and shares take in part of that weight.", "The remaining notes are on the crystal's structure and ground state.", "In a wide-gap oxide of Ti, V, Nb, Ta, Mo or W, the gap in r²SCAN is typically 0 to 15% below the measured edge of absorption, by our tests."], "structure": {"cell": {"a": 9.819, "b": 3.653, "c": 6.625, "beta": 118.86}, "sites": [["Zr", "2a", 0, 0, 0], ["Ti", "2a", 0.1547, 0, 0.6007], ["Ti", "2a", 0.7991, 0, 0.3573], ["O", "2a", 0.2382, 0, 0.3471], ["O", "2a", 0.3344, 0, 0.8723], ["O", "2a", 0.6215, 0, 0.0568], ["O", "2a", 0.6812, 0, 0.5496], ["O", "2a", 0.9464, 0, 0.2632], ["O", "2a", 0.9913, 0, 0.6725]], "relaxed_in": "r²SCAN", "starting_structure": "a calculated one from the Alexandria database"}, "values": {"filled_shells": {"Zr 4d": {"electrons_per_atom": 1.6, "centre_eV": -3.05, "lower_mark_eV": -4.3, "upper_mark_eV": -1.1}, "Ti 3d": {"electrons_per_atom": 1.9, "centre_eV": -3.02, "lower_mark_eV": -4.4, "upper_mark_eV": -1.0}, "O 2p": {"electrons_per_atom": 4.9, "centre_eV": -2.14, "lower_mark_eV": -4.2, "upper_mark_eV": -0.4}}, "shares_within_0.3_eV_of_the_valence_band_top_percent": {"O 2p": 94, "Ti 3d": 3, "Zr 4d": 1, "the rest": 2}, "shares_within_0.3_eV_of_the_conduction_band_bottom_percent": {"Ti 3d": 87, "O 2p": 7, "Zr 4d": 5, "the rest": 1}, "shares_of_the_highest_filled_state_percent": {"O 2p": 95, "Ti 3d": 2, "the rest": 2}, "shares_of_the_lowest_empty_state_percent": {"Ti 3d": 87, "Zr 4d": 9, "O 2p": 4}}, "ground_state": {"method": "r²SCAN", "program": "our DFT code", "energy_above_hull_meV_per_atom": 45, "magnetic_order": "none"}, "notes_on_the_results": {"notes": ["The remaining notes are on the crystal's structure and ground state.", "Another structure of this formula, one from the Materials Project in space group P1, lies 12 meV per atom below the crystal."]}, "run_times": {"this_property": ["Our DFT code, r²SCAN single point with density of states (9 atoms, 8×8×8 k-mesh, 17×17×17 k-mesh for the density of states): 48 s on 16 vCPUs (AMD EPYC)."]}}